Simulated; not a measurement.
{"formula": "Zr5TiZn3", "space_group": "P6_3/mcm", "property": "magnetic ground state among collinear orders", "method": {"name": "r²SCAN", "program": "dft", "known_error": "On metals with no moment on V to Ni or in an f shell in our tests, it told rightly whether a magnet has a net moment or is an antiferromagnet in 4 of 7, gave moments to 7 of 18 that have no magnetic order, and made weak magnets' moments several times too large. Its competing phases and elements may have used any of our builds. Put on one zero, their energies agreed within 0.13 meV per atom in nine of ten, but about one magnetic run in fifty ended in another state."}, "notes": ["The moments are spins alone, and a site's is that within a sphere whose radius is about 0.4 of its atom's shortest bond.", "A label such as Zr1 counts that element's sites, in the structure's order.", "r²SCAN can give a metal moments that are too large, or that the real one lacks, and can choose the wrong order."], "caution": "Some of these results are doubtful; see the notes after them.", "values": {"magnetic_order": "antiferromagnetic", "kind_of_order_is_decided_in_this_method": true, "net_moment_μB_per_formula_unit": 0.0, "site_moments_μB": {"Zr1": [0.55, -0.55, 0.51, -0.51], "Ti": [1.32, -1.32]}, "list_of_orders": [{"order": "the ground state's order (spins opposed in all of the Zr1–Zr1 pairs at 2.96 Å, all of the Ti–Ti pairs at 2.96 Å, all of the Zr1–Zr1 pairs at 4.79 Å and half of the Ti–Zr1 pairs at 4.79 Å)", "energy_meV_per_magnetic_atom": -48}, {"order": "spins opposed in all of the Zr1–Zr1 pairs at 2.96 Å, all of the Ti–Ti pairs at 2.96 Å, none of the Zr1–Zr1 pairs at 4.79 Å and none of the Ti–Zr1 pairs at 4.79 Å", "energy_meV_per_magnetic_atom": -45}, {"order": "spins opposed in all of the Zr1–Zr1 pairs at 2.96 Å, all of the Ti–Ti pairs at 2.96 Å, none of the Zr1–Zr1 pairs at 4.79 Å and all of the Ti–Zr1 pairs at 4.79 Å", "energy_meV_per_magnetic_atom": -44}, {"order": "spins opposed in none of the Zr1–Zr1 pairs at 2.96 Å, none of the Ti–Ti pairs at 2.96 Å, none of the Zr1–Zr1 pairs at 4.79 Å and all of the Ti–Zr1 pairs at 4.79 Å", "energy_meV_per_magnetic_atom": 0}]}, "structure": {"cell": {"a": 8.292, "c": 5.916}, "sites": [["Zr", "4d", "1/3", "2/3", 0], ["Zr", "6g", 0.3198, 0, 0.25], ["Ti", "2b", 0, 0, 0], ["Zn", "6g", 0.6605, 0, 0.25]], "relaxed_in": "r²SCAN", "starting_structure": "a calculated one from the Alexandria database"}, "ground_state": {"method": "r²SCAN", "program": "dft", "energy_above_hull_meV_per_atom": 41}, "notes_on_the_results": {"notes": ["By their coarse meshes of k-points, the list's energies can be several meV off.", "Spins are opposed in all of the Ti–Ti pairs at 2.96 Å. The spins form alternating (001) layers, 3.0 Å apart.", "This is the lowest state found from 22 collinear starts. The list's distances and energies, per Ti, are from rougher runs with fewer k-points, on the structure relaxed from parallel spins. With the two compared states relaxed and with the full k-points, this state lies 48 meV per Ti below the state that parallel spins led to. Some spins of a parallel start turned over by themselves, so there is no relaxed parallel state to compare with. The list leaves out further states, from −40 up."]}}